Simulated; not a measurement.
{"formula": "RaTi(PO4)2", "space_group": "C2/m", "property": "relaxed structure and formation energy", "method": {"name": "r²SCAN", "program": "dft", "known_error": "On oxides and halides in our tests, it missed measured formation enthalpies by 0.07 eV per atom and volumes by 1% on average."}, "notes": ["A learned potential took the relaxation's first steps, and DFT finished it. No distortion of lower symmetry was looked for, except any that an order of spins or orbitals brings, so the crystal may be unstable against one.", "The values with spin–orbit coupling rest on a further run, with no atom moved. All the others leave it out.", "The hull is built from a list of measured and predicted phases of these elements, in the same method. Most of those were relaxed by a learned potential and then loosely by DFT, which in a few left the potential's cell as it was.", "In our tests the cohesive energies of 22 transition metals missed by 0.4 eV per atom on average, and a compound carries its elements' errors in proportion.", "A label such as O1 counts that element's sites, in the structure's order.", "The formation energy is relative to bcc Ra, ω-Ti (lower in r²SCAN than its usual form), black P (measured enthalpies usually start from red P or else from white P, which lies higher) and O₂ molecules.", "Our list of phases has no other structure of this formula, so none was compared.", "Nearly all the compounds of Ra from which the hull is built are copies of like elements' compounds, so a missing competing phase is likelier than usual.", "Radium has no stable isotope, so this crystal is radioactive.", "In a wide-gap oxide of Ti, V, Nb, Ta, Mo or W, the gap in r²SCAN is typically 0 to 15% below the measured edge of absorption, by our tests."], "values": {"formation_energy_eV_per_atom": -2.955, "energy_above_hull_meV_per_atom": 0, "cohesive_energy_eV_per_atom": 5.93, "band_gap_eV": 3.14, "gap_is_direct": false, "least_direct_gap_eV": 3.18, "density_g_per_cm3": 4.46, "volume_Å3_per_atom": 14.39, "magnetic_order": "none", "formation_energy_with_spin_orbit_eV_per_atom": -2.954, "band_gap_with_spin_orbit_eV": 3.14, "least_direct_gap_with_spin_orbit_eV": 3.18, "dimensions_of_bonding": 3, "is_polar": false, "nearest_neighbours_Å": {"P–O": 1.52, "Ti–O": 1.89, "Ra–O": 2.89}, "neighbours": {"Ra": "10 O (2 at 2.89, 4 at 2.91 and 4 at 3.12 Å)", "Ti": "6 O (2 at 1.89 and 4 at 1.96 Å) [TiO₆ octahedron]", "P": "4 O (1 at 1.52, 1 at 1.53 and 2 at 1.55 Å)", "O1": "1 P at 1.53 Å and 1 Ti at 1.89 Å (P–O–Ti 155°)", "O2": "1 P at 1.52 Å and 3 Ra (1 at 2.89 and 2 at 3.12 Å)", "O3": "1 P at 1.55 Å, 1 Ti at 1.96 Å (P–O–Ti 141°) and 1 Ra at 2.91 Å"}, "shortest_distances_of_other_pairs_Å": {"Ra–Ti": 3.96}, "lowest_mixture_of_other_formulas": [{"formula": "Ti2O(PO4)2", "space_group": "C2/m", "share_of_atoms": 0.542, "formation_energy_eV_per_atom": -2.845, "structure_is_by_analogy": true}, {"formula": "Ra2P2O7", "space_group": "Pnma", "share_of_atoms": 0.458, "formation_energy_eV_per_atom": -2.963, "structure_is_by_analogy": true}], "energy_above_that_mixture_meV_per_atom": -56}, "structure": {"cell": {"a": 8.391, "b": 5.212, "c": 7.92, "beta": 94.28}, "sites": [["Ra", "2a", 0, 0, 0], ["Ti", "2c", 0, 0, 0.5], ["P", "4i", 0.364, 0, 0.7033], ["O", "4i", 0.2202, 0, 0.5722], ["O", "4i", 0.3186, 0, 0.885], ["O", "8j", 0.0333, 0.2596, 0.3263]], "relaxed_in": "r²SCAN", "before_relaxation": {"source": "a guess, made by putting other elements into another crystal's structure, with its cell estimated from like compounds, by learned potentials and a fit to DFT's volumes", "space_group": "C2/m", "cell": {"a": 8.366, "b": 5.253, "c": 7.869, "beta": 93.95}, "sites": [["Ra", "2a", 0, 0, 0], ["Ti", "2c", 0, 0, 0.5], ["P", "4i", 0.3635, 0, 0.7055], ["O", "4i", 0.2193, 0, 0.5745], ["O", "4i", 0.3179, 0, 0.889], ["O", "8j", 0.0345, 0.2604, 0.3248]]}}, "notes_on_the_results": {"notes": ["Through its 10 O, Ra shares edges with 6 Ra, 2 Ti and 4 P, and corners with 2 P. Through its 6 O, Ti shares edges with 2 Ra, and corners with 6 P. Through its 4 O, P shares edges with 2 Ra, and corners with 1 Ra and 3 Ti.", "The relaxed crystal is itself among the listed phases, one built by analogy with a form of BaTiP₂O₈.", "No moments survive from a start with parallel spins.", "The band gap is indirect, from the zone-boundary point k = (0, 0, 0.5) to Γ. The least direct gap lies at the zone-boundary point k = (0, 0, 0.5). Here k is in the reciprocal axes of the conventional cell."]}, "run_times": {"relaxation_and_ground_state": ["The learned potential PET-MAD, first guess at the structure, which DFT may not use (12 atoms): 10 s on 4 vCPUs (AMD EPYC).", "r²SCAN single point, 3 runs (12 atoms): from 10 s (36 k-points) to 39 s (48 k-points, spin-polarised) on 4 vCPUs, summing to 72 s.", "r²SCAN relaxation (12 atoms, 48 k-points, 9 steps): 83 s on 4 vCPUs (Intel Xeon).", "r²SCAN single point with band energies (12 atoms, 48 k-points, bands at 129 k-points): 10 s on 16 vCPUs (Intel Xeon).", "r²SCAN single point with band energies (12 atoms, 48 k-points, bands at 21 k-points): 17 s on 4 vCPUs (Intel Xeon).", "r²SCAN+SOC single point with band energies (12 atoms, 36 k-points, bands at 11 k-points): 22 s on 16 vCPUs (Intel Xeon).", "Together these used 21 vCPU-minutes."]}}